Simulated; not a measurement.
{"formula": "Gd0.875Sc0.125AlO3", "space_group": "Pnma", "property": "random alloy", "of": {"alloy": "Gd1-xScxAlO3", "x": 0.125}, "method": {"name": "r²SCAN on a special quasirandom cell of 80 atoms, at 0 K and without the entropy of mixing; the gap is HSE06's without spin–orbit coupling, from that cell's highest filled level to its lowest empty one", "program": "The DFT code, and icet 4.0 for the arrangement"}, "notes": ["The gap is that of one small arrangement, whose outermost levels may lie on a few atoms, so it can differ in a larger cell.", "In our tests two codes' mixing energies differed by up to 1.3 meV per atom, which here would be 0.06 eV in the interaction parameter.", "r²SCAN can choose the wrong magnetic order for an end member, or give one to a crystal that really has none.", "The cell holds only 2 Sc atoms, so it is a rough stand-in for a random alloy.", "Our list of phases has no other structure of this formula, so none was compared."], "values": {"band_gap_eV": 6.51, "mixing_energy_meV_per_atom": 13.2, "interaction_parameter_eV_per_shared_site": 0.603, "formation_energy_eV_per_atom": -3.564, "net_spin_moment_μB_per_atom": 0.0, "mean_sizes_of_spin_moments_in_atomic_spheres_μB": {"Gd": 6.86}, "density_g_per_cm3": 7.06, "volume_Å3_per_atom": 10.26, "volume_above_vegards_law_percent": 0.3}, "structure": {"cell": {"a": 5.308, "b": 7.417, "c": 5.212}, "sites": [[{"Gd": 0.875, "Sc": 0.125}, "4c", 0.045, 0.25, 0.4891], ["Al", "4a", 0, 0, 0], ["O", "4c", 0.4809, 0.25, 0.5806], ["O", "8d", 0.2113, 0.5428, 0.7115]], "relaxed_in": "r²SCAN", "starting_structure": "one between the relaxed GdAlO3 and ScAlO3, both begun in the structure of GdAlO3, which is a measured one from the Crystallography Open Database"}, "ground_state": {"method": "r²SCAN", "program": "dft", "energy_above_hull_meV_per_atom": 20}, "notes_on_the_results": {"notes": ["Among measured and predicted phases the hull is of GdAlO3 (Pnma), Gd3Al5O12 (Ia-3d) and Gd3Sc2Al3O12 (Ia-3d), and lies 7 meV per atom below the end members in this structure, from which the mixing energy is taken.", "The cell's spins were started in the antiferromagnetic order that was found for GdAlO3. No other start was tried, so a lower state may exist, and a real alloy's spins may be disordered. The mixing energy is taken from each end member's own lowest state, which for ScAlO3 has no moments.", "The search for the arrangement kept half of the Sc atoms on the sites of each direction of spin, as a random alloy has them on average.", "The structure is the supercell's average, in GdAlO3's symmetry, and the atoms lie up to 0.18 Å from its sites. A learned potential took the relaxation's first steps, and DFT finished it.", "The formation energy is relative to ferromagnetic hcp Gd, hcp Sc (ferromagnetic in r²SCAN, unlike the real metal; the moments lower it by about 40 meV per atom), fcc Al and O₂ molecules."], "on_the_method": {"known_error": "In our tests on 19 crystals other than halides to which it gave over 6 eV, HSE06 missed the measured gap, mostly an edge of absorption, by 0.65 eV on average, and was usually too narrow."}}, "run_times": {"this_property": ["r²SCAN single point, 14 runs (20 atoms): from 13 s (54 k-points, spin-polarised, light settings) to 69 s (200 k-points, spin-polarised) on 4 vCPUs, summing to 4.8 min.", "r²SCAN single point, 10 runs (spin-polarised): from 7 s (40 atoms, 3×3×3 k-mesh, light settings) to 2.7 min (80 atoms, 48 k-points) on 16 vCPUs, summing to 4.3 min.", "r²SCAN relaxation, 3 runs: from 8 s (20 atoms, 54 k-points, spin-polarised, 6 steps) to 2.8 min (80 atoms, 3×3×3 k-mesh, spin-polarised, 5 steps) on 16 vCPUs (AMD EPYC), summing to 3.1 min.", "r²SCAN relaxation (20 atoms, 36 k-points, 5 steps): 14 s on 4 vCPUs (AMD EPYC).", "r²SCAN single point with band energies, 4 runs: from 8 s (20 atoms, 72 k-points, bands at 91 k-points) to 26 min (80 atoms, 48 k-points, bands at 37 k-points, spin-polarised) on 16 vCPUs, summing to 36 min.", "r²SCAN single point with band energies, 3 runs (20 atoms): from 13 s (72 k-points, bands at 30 k-points) to 2.5 min (200 k-points, bands at 18 k-points, spin-polarised) on 4 vCPUs, summing to 4.4 min.", "The learned potential PET-MAD, first guess at the structure, which DFT may not use (20 atoms): 11 s on 4 vCPUs (Intel Xeon).", "The learned potential PET-OMat, relaxations of the shaken end members, with the choice of their supercell (80 atoms): 26 s on 4 vCPUs (Intel Xeon).", "icet and the learned potential PET-OMat, search for a special quasirandom structure, and its relaxation to start DFT from, 2 runs (80 atoms): 31 to 51 s each on 4 vCPUs.", "HSE06 single point (80 atoms, 8 k-points, spin-polarised): 1.7 min on 32 vCPUs (Intel Xeon).", "Together these used 13 vCPU-hours.", "Its runs, timed or not, include those on its pure end members."]}}